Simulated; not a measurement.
{"formula": "Cu2MnSnSe4", "space_group": "I-42m", "property": "surface energy and band edges", "of": {"face": "(1 0 3)", "termination": "half a plane of Mn, with Se at 0.51 Å beneath it as cut"}, "method": {"name": "r²SCAN on a slab, with HSE06 for the band edges that are marked so", "program": "dft", "known_error": "Magnets with a gap are untested, and on ten faces of other crystals ionisation energies were on average 0.8 eV too low in r²SCAN and 0.4 eV off in HSE06, and up to 1.7 and 1.1 too low."}, "notes": ["The slab was started in the crystal's magnetic order, and no other was tried at the face.", "The band edges given are the crystal's own.", "The surface stress is rough: in our test on one face of a metal, it went from 0.8 to 1.9 N/m with the mesh and the thickness.", "The moments are sizes, for each element's outermost atoms, however deep those lie. Each is within a sphere whose radius is about 0.4 of its atom's shortest bond, so a change in that bond at the face changes the value by that alone.", "The cut leaves half of one plane on each side, and a face that ends in a whole plane can have very different values.", "The cut breaks 3.3 Cu–Se (2.42 Å), 3.3 Mn–Se (2.54 Å) and 3.3 Sn–Se (2.58 Å) bonds per nm², for the two new faces together.", "The slab's atoms weren't shaken in DFT, so any distortion that orders the orbitals at the face may have been missed. In our tests with a U on six faces whose ions have a choice of orbitals, shaking lowered two surface energies, by 12 and 23%.", "The slab is bare and stoichiometric. A learned potential (PET-OMat) chose its cut and starting positions, from which r²SCAN relaxed it, with its middle held. A reconstruction may have been missed.", "The values leave out spin–orbit coupling.", "The remaining notes are on the crystal's structure and ground state.", "r²SCAN can choose the wrong magnetic order, or give one to a crystal that really has none."], "caution": "Some of these results are doubtful; see the notes after them.", "structure": {"cell": {"a": 5.764, "c": 11.408}, "sites": [["Cu", "4d", 0, 0.5, 0.25], ["Mn", "2a", 0, 0, 0], ["Sn", "2b", 0, 0, 0.5], ["Se", "8i", 0.2468, 0.2468, 0.1362]], "relaxed_in": "r²SCAN", "starting_structure": "a calculated one from the Materials Project", "slab": {"atoms": 96, "thickness_A": 19.0, "surface_cell": {"a": 5.76, "b": 20.72, "gamma": 90.0}}}, "values": {"surface_energy_J_per_m2": 0.61, "ionisation_energy_eV": 5.3, "electron_affinity_eV": 5.14, "ionisation_energy_hse06_eV": 5.63, "electron_affinity_hse06_eV": 4.77, "work_function_eV": 5.29, "gap_at_face_eV": 0.0, "tensile_surface_stress_averaged_over_directions_N_per_m": 1.2, "outer_atoms_move_out_from_slab_middle_A": {"Mn": -1.7}, "moment_within_spheres_of_topmost_atoms_μB": {"Mn": 4.02}, "their_moment_within_spheres_in_the_crystal_μB": {"Mn": 4.26}}, "ground_state": {"method": "r²SCAN", "program": "dft", "energy_above_hull_meV_per_atom": 12, "magnetic_order": "antiferromagnetic"}, "notes_on_the_results": {"notes": ["Relaxing forms new Se–Se bonds of 2.55 Å.", "It moves Mn atoms by up to 2.2 Å, so the values are of a face that has rearranged, and may no longer end as it was cut.", "The slab has no gap. That may be because its faces have states of their own, but also because its d or f electrons have filled other orbitals than in the crystal, so all its values are doubtful.", "HSE06 was run on a mesh that is coarse for a slab with no gap, so its band edges are less sure.", "Another cut of this face gives 0.49 J/m², as the mean of its two sides.", "Another cut of this face gives 0.48 J/m², as the mean of its two sides.", "The remaining notes are on the crystal's structure and ground state.", "The ground state's band edges weren't searched for again with spin–orbit coupling, so its gap with that may be too wide.", "Calculated moments can open a gap as narrow as this crystal's in one that is really a metal, as r²SCAN's do in TaSe₂, though a real gap may also be wider."]}, "run_times": {"this_property": ["The learned potential PET-OMat, first guess at the structure, which DFT may not use (16 atoms): 9 s on 4 vCPUs (AMD EPYC).", "The learned potential PET-OMat, screening and relaxations of candidate slabs, 4 runs (at most 96 atoms): from 65 s (1 face) to 5.4 min (13 faces) on 16 vCPUs, summing to 9.2 min.", "r²SCAN relaxation in a fixed cell, 18 runs (spin-polarised, cell with vacuum): from 52 s (32 atoms, 8 k-points, 4 steps) to 16 min (96 atoms, 14 k-points, 8 steps) on 16 vCPUs (AMD EPYC), summing to 1.7 h.", "r²SCAN relaxation in a fixed cell (96 atoms, 16 k-points, spin-polarised, cell with vacuum, 6 steps): 8.6 min on 32 vCPUs (AMD EPYC).", "r²SCAN single point, 38 runs (spin-polarised): from 22 s (32 atoms, 6 k-points, cell with vacuum) to 28 min (80 atoms, 40 k-points, cell with vacuum) on 16 vCPUs (AMD EPYC), summing to 3.0 h.", "r²SCAN single point, 3 runs (96 atoms, spin-polarised, cell with vacuum): from 8.7 min to 17 min (both of those: 30 k-points) on 32 vCPUs, summing to 37 min.", "r²SCAN single point with band energies, 3 runs (spin-polarised): from 14 s (16 atoms, 64 k-points, bands at 1 k-point) to 3.5 min (48 atoms, 15 k-points, bands at 18 k-points, cell with vacuum) on 16 vCPUs (AMD EPYC), summing to 6.5 min.", "r²SCAN single point with band energies (16 atoms, 25 k-points, bands at 1 k-point, spin-polarised): 19 s on 4 vCPUs (AMD EPYC).", "HSE06 single point with band energies, 3 runs (16 atoms, 25 k-points, spin-polarised): from 58 s (bands at 1 k-point) to 87 s (bands at 5 k-points) on 16 vCPUs (AMD EPYC), summing to 3.4 min.", "PBEsol+U single point, 2 runs (16 atoms, 15 k-points, spin-polarised): 13 to 14 s each on 4 vCPUs (AMD EPYC).", "PBEsol+U search for the lowest filling of the orbitals (16 atoms, 15 k-points, spin-polarised, light settings): 15 s on 4 vCPUs (AMD EPYC).", "HSE06 single point, 6 runs (spin-polarised, cell with vacuum): from 4.3 min (32 atoms, 6 k-points) to 21 min (64 atoms, 4 k-points) on 16 vCPUs (AMD EPYC), summing to 73 min.", "HSE06 single point (48 atoms, 6 k-points, spin-polarised, cell with vacuum): 7.3 min on 32 vCPUs (AMD EPYC).", "Together these used 128 vCPU-hours.", "These runs were for 8 cuts of its faces together."]}}